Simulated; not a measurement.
{"formula": "MgAl2O4", "space_group": "Fd-3m", "property": "self-trapping of a carrier as a small polaron", "of": {"carrier": "electron"}, "method": {"name": "r²SCAN supercell at one k-point, searched from several distortions in PBEsol, with the carrier's self-interaction avoided by taking its energy from an orbital of the distorted, neutral cell and its forces from a run with a twentieth of it", "program": "VASP 6.6.1, with our DFT code for the permittivities", "known_error": "In 34 cases in oxides and halides, of which only three were free holes, it agreed with measurement on whether a carrier traps itself."}, "notes": ["A starting distortion around a single atom was calculated for Al, and for no other element.", "The remaining notes are on the crystal's structure and ground state.", "The gap in r²SCAN is typically 20 to 30% too narrow, by our tests."], "structure": {"origin_choice": 2, "cell": {"a": 8.085}, "sites": [["Mg", "8a", 0.125, 0.125, 0.125], ["Al", "16d", 0.5, 0.5, 0.5], ["O", "32e", 0.2636, 0.2636, 0.2636]], "relaxed_in": "r²SCAN", "starting_structure": "a measured one from the Crystallography Open Database"}, "values": {"trapping_energy_eV": 0.0}, "ground_state": {"method": "r²SCAN", "program": "our DFT code", "energy_above_hull_meV_per_atom": 0, "magnetic_order": "none"}, "notes_on_the_results": {"notes": ["The supercell has 84 atoms, and its images lie 9.9 Å apart. In that cell, at one mean-value k-point, away from Γ, VASP relaxed two starting distortions with PBEsol, in which none bound the electron, and then the likeliest of them with r²SCAN. In r²SCAN, at that k-point, the undistorted cell's lowest empty orbital is 63% on O, 27% on Al and 11% on Mg, counting only what lies within spheres about the atoms, which would miss much of it if it is s-like.", "No self-trapped electron was found. From the likeliest starting structure it spread too far to count as localised in both functionals, even when the forces that it exerts on the atoms were artificially increased. So the trapping energy is given as 0. A large polaron, wider than the cell, isn't ruled out."]}, "run_times": {"this_property": ["Our DFT code, r²SCAN single point (14 atoms, 4×4×4 k-mesh): 5 s on 4 vCPUs (AMD EPYC).", "Our DFT code, r²SCAN DFPT Γ-point phonons, permittivity and Born charges with their ground state (14 atoms, 4×4×4 k-mesh, 4×4×4 k-mesh for the density and further k-points of its own for the field's response): 30 s on 4 vCPUs (AMD EPYC).", "pydefect, finite-size charge corrections: 2 s on 4 vCPUs (AMD EPYC)."]}}